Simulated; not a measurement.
{"formula": "Ni3OF5", "space_group": "P2_1", "property": "effective masses", "method": {"name": "r²SCAN+U without spin–orbit coupling or phonons, as the bare bands' conductivity masses, averaged over each edge's carriers at 300 K", "program": "The DFT code and BoltzTraP2 26.3.1"}, "notes": ["A carrier's mass is the harmonic mean over directions.", "The distance to the next band is the least at one k-point, among the states within 0.1 eV of the edge.", "The moments are held in their order, which a real crystal may have lost at 300 K. Another order, even of nearly the same energy, can halve or double a heavy mass.", "Values are capped at 50 mₑ. A heavier mass is only rough, and the interpolation's noise can make it far too light.", "These masses can depend strongly on the U, and with the same U two codes differed by a quarter in one of our tests. Real carriers in such a crystal may hop as small polarons, which are left out.", "Coordinates of k are in the reciprocal axes of the conventional cell.", "The remaining notes are on the crystal's structure and ground state.", "In our tests on five chlorides and bromides, the gap in r²SCAN with a U was up to 1.5 eV too narrow. We have tested no fluoride, whose gap may be several eV too narrow.", "r²SCAN+U can choose the wrong magnetic order, or give one to a crystal that really has none."], "caution": "Some of these results are doubtful; see the notes after them.", "structure": {"cell": {"a": 5.575, "b": 4.639, "c": 7.697, "beta": 93.9}, "sites": [["Ni", "2a", 0.0763, 0, 0.3307], ["Ni", "2a", 0.2518, 0.5015, 0.9914], ["Ni", "2a", 0.412, 0.9791, 0.6682], ["O", "2a", 0.2133, 0.6898, 0.7666], ["F", "2a", 0.0442, 0.7867, 0.1023], ["F", "2a", 0.1219, 0.1934, 0.5636], ["F", "2a", 0.2856, 0.2946, 0.2258], ["F", "2a", 0.3809, 0.7939, 0.4295], ["F", "2a", 0.453, 0.1913, 0.8975]], "relaxed_in": "r²SCAN+U (U = 2.4 eV on Ni)", "starting_structure": "a calculated one from the Alexandria database"}, "values": {"electron_mass_mₑ": 39, "electron_masses_by_direction_mₑ": {"along b": 18, "along a": "over 50", "normal to the ab plane": "over 50"}, "electron_density_of_states_mass_mₑ": 19, "effective_density_of_conduction_states_at_300_K_per_cm3": 2.1e+21, "conduction_bottom_at": "zone-boundary point k = (0, 0.5, 0)", "distance_to_the_next_conduction_band_of_its_spin_eV": 2.59, "hole_mass_mₑ": 2.4, "hole_masses_by_direction_mₑ": {"along a": 1.2, "along b": 2.3, "normal to the ab plane": "over 50"}, "hole_density_of_states_mass_mₑ": 4.3, "effective_density_of_valence_states_at_300_K_per_cm3": 2.2e+20, "valence_top_at": "Γ", "distance_to_the_next_valence_band_of_its_spin_eV": 0.38}, "ground_state": {"method": "r²SCAN+U", "program": "dft", "energy_above_hull_meV_per_atom": 68, "magnetic_order": "antiferromagnetic"}, "notes_on_the_results": {"notes": ["Electrons, whose edge lies at the zone-boundary point k = (0, 0.5, 0): 18.1 mₑ along b, 50.0 along a and 620 normal to the ab plane, with a harmonic mean of 39.0. Their density-of-states mass, with all bands and valleys, is 19.4 mₑ. At the edge's own wavevector, the next band of its spin lies 2.99 eV higher. Among the states within 0.1 eV of the edge, that vertical distance falls to about 2.59 eV.", "Holes, whose edge lies at Γ: 1.23 mₑ along a, 2.31 along b and 450 normal to the ab plane, with a harmonic mean of 2.40. Their density-of-states mass, with all bands and valleys, is 4.29 mₑ. At the edge's own wavevector, the next band of its spin lies 0.47 eV lower. Among the states within 0.1 eV of the edge, that vertical distance falls to about 0.38 eV.", "The gap of these bands, 1.29 eV, is well under HSE06's, 2.78, but HSE06 can overstate the gaps of such compounds, so either may be the nearer."], "on_the_method": {"known_error": "We have no test on magnets or on bands as narrow as its electrons', whose masses depend strongly on the functional and the U, and whose real carriers often hop as small polarons."}}, "run_times": {"this_property": ["r²SCAN+U single point with band energies, 5 runs (18 atoms, 196 k-points, spin-polarised): from 57 s (bands at 141 k-points) to 3.7 min (bands at 320 k-points) on 16 vCPUs, summing to 9.2 min.", "BoltzTraP2, band interpolation and Boltzmann transport (18 atoms, 6 bands, 667 irreducible k-points): 15 s on 4 vCPUs (AMD EPYC).", "Together these used 2.5 vCPU-hours."]}}